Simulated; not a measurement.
{"guest": "F", "face": "Cu(111)", "about": "F on the face and between the atoms under it. That bears on whether it gathers at the face of a growing film of Cu, or is buried in it.", "coverage": "1 F atom in the cell, or 2.0 on each nm²", "method": "Plane-wave PAW DFT in VASP 6.6.1, with its usual datasets at 450 eV. rev-vdW-DF2 made the structures, from the proposals of the learned potential PET-MAD. RPBE, BEEF-vdW and r²SCAN+rVV10 are single points on those, with all lengths scaled to each one's own lattice. The face is an ideal one, in a small cell with no other defect, and energies are electronic unless they say otherwise. The slab is Cu54, 10.4 Å thick with its lowest 18 atoms held, in a cell of 0.51 nm² by 23.9 Å. Its k-mesh is 3×3 for structures and 7×7 for energies, which are extrapolated from a Gaussian smearing of 0.2 eV, and have a dipole correction. The slab's runs have no spin, and each state was tested for a magnet from one start in rev-vdW-DF2. Against rev-vdW-DF2's, lengths are +2.0% in RPBE, +1.6% in BEEF-vdW, -1.0% in r²SCAN+rVV10. A depth is measured from the surface that a ball of radius 4 Å traces as it rolls over the film's nuclei. An atom is on the face where that is negative, shallow down to 2.15 Å, and deep from there to 4.3 Å.", "search": "PET-MAD relaxed 68 starts of the atom, on the face and under it, and found 9 minima that leave the other atoms on their sites. DFT relaxed the lowest few of each zone, and also started in up to three shallow holes where PET-MAD has no minimum. A zone's state is the lowest that ended there. Any structure in which whole planes of the film had slid was set aside, even if lower, since these values are for the unfaulted film. PET-MAD then tried 59 bands between near minima, and 48 pushes of the atom. A top is the highest saddle that DFT converged on the lowest route that was found between two states, and was followed down on both sides. A route may begin at any site on the face whose depth is less than −0.8 Å, since moves along the face are taken to be easier. A lower state or route may exist, and a hop this near the face needn't have the bulk's barrier. Last, as a test, each buried state with a film atom over 0.6 Å off its clean site was shaken at random, by about 0.08 Å an atom, and relaxed again. One such shake can miss an unstable state.", "known_errors": ["Our check against measurements, mostly quoted ones, had only lone atoms in pure metals, with no halogen and only two on a lattice site. It added the interstitials' zero-point energies. For the deepest H's energy against the enthalpy of solution in the bulk, in 14 cases (H), rev-vdW-DF2 was off by a mean 0.11 eV (24% of their mean size), and by 21% in the changes between them, which met our mark. The first figure is 42% in RPBE, 52% in BEEF-vdW and 23% in r²SCAN+rVV10. For the face's state against the deepest, beside the enthalpy of segregation, in 15 cases (C, S, Si and H), rev-vdW-DF2 was off by a mean 0.29 eV (23% of their mean size), and by 56% in the changes between them, which missed our mark. The first figure is 25% in RPBE, 25% in BEEF-vdW and 30% in r²SCAN+rVV10. Those on a lattice site were off by 0.70 eV (50%) and 0.75 eV (79%), against measurements that we had marked beforehand as weak.", "For the barriers against measured ones, most of which are of diffusion in the bulk and were set beside the inner hop's, in 15 cases (C, H, N and O), rev-vdW-DF2 was off by a mean 0.24 eV (18% of their mean size), and by 34% in the changes between them, which missed our mark. The first figure is 17% in RPBE, 19% in BEEF-vdW and 19% in r²SCAN+rVV10.", "In random samples, the differences between a case's states and tops moved by a mean 0.01 eV (1% of their mean size) and at most 0.10 eV, in 174 cases, with two more k-points each way in rev-vdW-DF2. Lone atoms' formation energies then moved by a mean 0.01 eV (1% of their mean size) and at most 0.14 eV, in 171 cases. The Bader charges' grid wasn't tested.", "Our DFT code, a second code with its own datasets, differed on the energies between states and tops by a mean 0.02 eV (1% of their mean size) and at most 0.14 eV, in 122 cases, and in r²SCAN+rVV10 by a mean 0.02 eV (1% of their mean size) and at most 0.15 eV, in 122 cases. It didn't repeat the formation energies.", "On lattice sites, a larger slab moved those differences in rev-vdW-DF2 by a mean 0.11 eV (13% of their mean size) and at most 0.53 eV, in 18 cases, and the formation energies by a mean 0.09 eV (5% of their mean size) and at most 0.59 eV, in 20 cases.", "Between the atoms, a larger slab moved those differences in rev-vdW-DF2 by a mean 0.08 eV (4% of their mean size) and at most 0.37 eV, in 9 cases, and the formation energies by a mean 0.05 eV (4% of their mean size) and at most 0.20 eV, in 9 cases.", "With three times the starts, on the same potential, 1 of 119 states and 1 of 15 tops were new or over 0.05 eV lower."], "states": {"on the face": {"formation_energy_eV": {"from": "HF less ½ H2, in the gas", "rev-vdW-DF2": -0.29, "RPBE": -0.06, "BEEF-vdW": -0.29, "r²SCAN+rVV10": -0.5, "range": "0.44 eV, 154% of their mean size", "signs": "agree"}, "in_rev-vdW-DF2": {"depth_Å": -1.72, "height_over_the_clean_face's_outermost_atoms_Å": 1.46, "nearest_neighbours_Å": {"Cu": [2.09, 2.09, 2.09]}, "bader_charge_e": -0.69, "largest_move_of_a_film_atom_Å": 0.08, "strain_energy_of_the_film_without_its_guests_on_the_structures_mesh_eV": 0.08, "wavenumbers_cm-1": "126 136 288", "it_and_its_neighbours_Å": "F 0.00 0.00 1.46; Cu 1.33 0.77 0.05; Cu 0.00 -1.54 0.05; Cu -1.33 0.77 0.05"}}, "shallow": {"formation_energy_eV": {"from": "HF less ½ H2, in the gas", "rev-vdW-DF2": 2.36, "RPBE": 2.61, "BEEF-vdW": 2.15, "r²SCAN+rVV10": 2.44, "range": "0.46 eV, 19% of their mean size", "signs": "agree"}, "energy_over_that_on_the_face_eV": {"rev-vdW-DF2": 2.65, "RPBE": 2.67, "BEEF-vdW": 2.44, "r²SCAN+rVV10": 2.94, "range": "0.50 eV, 19% of their mean size", "signs": "agree"}, "in_rev-vdW-DF2": {"depth_Å": 1.68, "height_over_the_clean_face's_outermost_atoms_Å": -1.02, "nearest_neighbours_Å": {"Cu": [2.0, 2.0, 2.01, 2.11]}, "bader_charge_e": -0.73, "largest_move_of_a_film_atom_Å": 1.09, "strain_energy_of_the_film_without_its_guests_on_the_structures_mesh_eV": 1.49, "wavenumbers_cm-1": "266 273 319", "it_and_its_neighbours_Å": "F 0.00 0.00 -1.02; Cu 1.42 0.82 -2.17; Cu 0.00 -1.65 -2.17; Cu -1.43 0.82 -2.17; Cu -0.02 -0.01 1.09"}}, "deep": {"formation_energy_eV": {"from": "HF less ½ H2, in the gas", "rev-vdW-DF2": 2.75, "RPBE": 2.95, "BEEF-vdW": 2.56, "r²SCAN+rVV10": 2.83, "range": "0.39 eV, 14% of their mean size", "signs": "agree"}, "energy_over_that_on_the_face_eV": {"rev-vdW-DF2": 3.04, "RPBE": 3.01, "BEEF-vdW": 2.85, "r²SCAN+rVV10": 3.33, "range": "0.48 eV, 16% of their mean size", "signs": "agree"}, "in_rev-vdW-DF2": {"depth_Å": 3.34, "height_over_the_clean_face's_outermost_atoms_Å": -3.24, "nearest_neighbours_Å": {"Cu": [1.93, 1.98, 1.98, 1.98]}, "bader_charge_e": -0.73, "largest_move_of_a_film_atom_Å": 0.74, "strain_energy_of_the_film_without_its_guests_on_the_structures_mesh_eV": 1.73, "wavenumbers_cm-1": "304 312 419", "it_and_its_neighbours_Å": "F 0.00 0.00 -3.24; Cu 0.00 0.00 -1.32; Cu -1.47 0.85 -4.27; Cu 1.47 0.85 -4.27; Cu 0.00 -1.69 -4.27"}}}, "barriers": {"rates": "By transition-state theory for one atom, at kT/h over the highest in free energy of the top and the two states, with no tunnelling or count of equivalent paths. Only that atom vibrates, harmonically and as in rev-vdW-DF2, with modes under 50 cm⁻¹ raised to that. At a top it has the two modes across its own motion.", "°C": [200, 300, 400], "from the face to the shallow state": {"route": "PET-MAD had no route, so DFT searched from the straight line between the buried state and a near site on the face.", "inward": {"barrier_eV": {"rev-vdW-DF2": 2.66, "RPBE": 2.68, "BEEF-vdW": 2.44, "r²SCAN+rVV10": 2.94, "range": "0.50 eV, 19% of their mean size"}, "rev-vdW-DF2_zero_point_change_to_the_top_eV": 0.0, "rev-vdW-DF2_prefactor_at_300_°C_per_s": "2.1e+12", "log10_rate_constant_per_s": {"rev-vdW-DF2": [-16.0, -11.0, -7.6], "RPBE": [-16.2, -11.2, -7.7], "BEEF-vdW": [-13.7, -9.1, -6.0], "r²SCAN+rVV10": [-19.0, -13.5, -9.7], "range": [5.3, 4.4, 3.7]}}, "outward": {"barrier_eV": {"rev-vdW-DF2": 0.01, "RPBE": 0.01, "BEEF-vdW": 0.0, "r²SCAN+rVV10": 0.01, "range": "0.01 eV, of values near zero"}, "rev-vdW-DF2_zero_point_change_to_the_top_eV": -0.02, "rev-vdW-DF2_prefactor_at_300_°C_per_s": "7.1e+12", "log10_rate_constant_per_s": {"rev-vdW-DF2": [12.9, 12.9, 12.9], "RPBE": [13.0, 13.0, 13.0], "BEEF-vdW": [13.0, 13.0, 13.0], "r²SCAN+rVV10": [12.9, 13.0, 13.0], "range": [0.1, 0.1, 0.1]}}, "top_in_rev-vdW-DF2": {"depth_Å": 1.21, "height_over_the_clean_face's_outermost_atoms_Å": -0.81, "nearest_neighbours_Å": {"Cu": [2.04, 2.04, 2.11, 2.2]}, "bader_charge_e": -0.74, "largest_move_of_a_film_atom_Å": 1.26, "strain_energy_of_the_film_without_its_guests_on_the_structures_mesh_eV": 1.55, "wavenumbers_cm-1": "228 288", "it_and_its_neighbours_Å": "F 0.00 0.00 -0.81; Cu 1.17 0.95 -2.19; Cu -0.25 -1.50 -2.18; Cu -0.63 0.30 1.18; Cu -1.57 0.88 -2.08"}, "minima_on_its_two_sides_in_rev-vdW-DF2": {"outer": {"is": "on the face", "depth_Å": -1.72, "eV_against_the_top_on_the_structures_mesh": -2.71}, "inner": {"is": "shallow", "depth_Å": 1.68, "eV_against_the_top_on_the_structures_mesh": -0.02}}}, "from the shallow state to the deep state": {"route": "PET-MAD's route has 4 saddles, of which DFT tried the highest 3. DFT tried the tops of 3 routes.", "methods_in_which_the_top_lies_under_a_state_so_that_the_barrier_is_only_the_rise": ["RPBE", "BEEF-vdW"], "inward": {"no_single_barrier_or_rate": "In rev-vdW-DF2 on the structures' mesh, the route passes a minimum 2.68 eV under this state, at a depth of -1.7 Å, from which it has to climb 3.23 eV. That minimum would hold the atom, and the top's height wouldn't give the time that this way takes.", "top_over_this_state_eV": {"rev-vdW-DF2": 0.51, "RPBE": 0.29, "BEEF-vdW": 0.36, "r²SCAN+rVV10": 0.58, "range": "0.29 eV, 67% of their mean size"}}, "outward": {"no_single_barrier_or_rate": "In rev-vdW-DF2 on the structures' mesh, the route passes a minimum 3.04 eV under this state, at a depth of -1.7 Å, from which it has to climb 2.68 eV. That minimum would hold the atom, and the top's height wouldn't give the time that this way takes.", "top_over_this_state_eV": {"rev-vdW-DF2": 0.11, "RPBE": -0.05, "BEEF-vdW": -0.05, "r²SCAN+rVV10": 0.18, "range": "0.23 eV, of values near zero"}}, "top_in_rev-vdW-DF2": {"depth_Å": 0.44, "height_over_the_clean_face's_outermost_atoms_Å": -0.44, "nearest_neighbours_Å": {"Cu": [2.01, 2.01, 2.02]}, "bader_charge_e": -0.73, "largest_move_of_a_film_atom_Å": 3.58, "strain_energy_of_the_film_without_its_guests_on_the_structures_mesh_eV": 2.9, "wavenumbers_cm-1": "268 302", "it_and_its_neighbours_Å": "F 0.00 0.00 -0.44; Cu 0.45 1.90 0.03; Cu 1.87 -0.56 0.03; Cu -1.29 -0.75 0.93"}, "minima_on_its_two_sides_in_rev-vdW-DF2": {"outer": {"is": "with one of the film's atoms moved by over 1.5 Å", "depth_Å": -1.67, "eV_against_the_top_on_the_structures_mesh": -1.34}, "inner": {"is": "with one of the film's atoms moved by over 1.5 Å", "depth_Å": 2.14, "eV_against_the_top_on_the_structures_mesh": -0.29}}}}, "doubts": ["Some of these results are doubtful; see the notes after them."], "notes_on_the_results": {"doubts": ["The top before the deep state has a minimum on its inner side that lies 0.10 eV under that side's state, so the barrier from there is that much higher."]}, "run_times": ["rev-vdW-DF2 single points on a crystal at several volumes in VASP (1 atoms): 406 s on 16 vCPUs (AMD EPYC).", "RPBE single points on a crystal at several volumes in VASP (1 atoms): 24 s on 16 vCPUs (AMD EPYC).", "BEEF-vdW single points on a crystal at several volumes in VASP (1 atoms): 333 s on 16 vCPUs (AMD EPYC).", "r²SCAN+rVV10 single points on a crystal at several volumes in VASP (1 atoms): 81 s on 16 vCPUs (AMD EPYC).", "a search with the learned potential PET-MAD, 5 runs (54 to 55 atoms): 19 to 2,332 s each on 16 vCPUs (AMD EPYC, Intel Xeon).", "rev-vdW-DF2 relaxation of a slab in VASP, with the learned potential PET-MAD choosing the steps, 15 runs (54 to 55 atoms): 404 to 3,041 s each on 16 vCPUs (AMD EPYC, Intel Xeon).", "rev-vdW-DF2 single point on a slab in VASP, with Bader's charges by critic2, 8 runs (54 to 55 atoms): 702 to 2,053 s each on 16 vCPUs (AMD EPYC, Intel Xeon).", "RPBE, BEEF-vdW and r²SCAN+rVV10 single points on a slab in VASP, 6 runs (54 to 55 atoms): 3,869 to 7,745 s each on 16 vCPUs (AMD EPYC, Intel Xeon).", "rev-vdW-DF2 test for spin in VASP (54 atoms): 940 s on 16 vCPUs (AMD EPYC).", "rev-vdW-DF2 test for spin, force constants of a guest, and single point without it in VASP, 5 runs (55 atoms): 1,544 to 3,043 s each on 16 vCPUs (AMD EPYC, Intel Xeon).", "rev-vdW-DF2 band between two minima in VASP, with the learned potential PET-MAD choosing the steps, 2 runs (55 atoms): 4,607 to 9,417 s each on 32 vCPUs (Intel Xeon).", "rev-vdW-DF2 search for a saddle in VASP, with the learned potential PET-MAD choosing the steps, 5 runs (55 atoms): 869 to 1,689 s each on 16 vCPUs (AMD EPYC, Intel Xeon).", "rev-vdW-DF2 relaxations from a saddle's two sides in VASP, with the learned potential PET-MAD choosing the steps (55 atoms): 3,032 s on 16 vCPUs (Intel Xeon).", "rev-vdW-DF2 relaxation of a molecule, and its single points in four functionals, in VASP, 2 runs (2 atoms): 132 to 278 s each on 16 vCPUs (AMD EPYC, Intel Xeon)."]}